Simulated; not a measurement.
{"formula": "CaMn3Sn4O12", "space_group": "Im-3", "property": "magnetic ground state among collinear orders", "method": {"name": "r²SCAN+U (U = 1.7 eV on Mn)", "program": "dft", "known_error": "On oxides and halides with a U in our tests, it told rightly whether a magnet has a net moment or is an antiferromagnet in 158 of 184, missed measured ordered moments by 0.3 μB on average, and gave an order to 10 of 11 that really have none. Its competing phases and elements may have used any of our builds. Put on one zero, their energies agreed within 0.13 meV per atom in nine of ten, but about one magnetic run in fifty ended in another state."}, "notes": ["The moments are spins alone, and a site's is that within a sphere whose radius is about 0.4 of its atom's shortest bond.", "The values with spin–orbit coupling rest on a further run, with no atom moved and the spins started along c. All the others leave it out.", "In our tests on oxides of divalent Mn or Ni, the gap in r²SCAN with a U was mostly too narrow, by up to 1.8 eV."], "caution": "Some of these results are doubtful; see the notes after them.", "structure": {"cell": {"a": 7.808}, "sites": [["Ca", "2a", 0, 0, 0], ["Mn", "6b", 0, 0.5, 0.5], ["Sn", "8c", 0.25, 0.25, 0.25], ["O", "24g", 0, 0.1836, 0.2998]], "relaxed_in": "r²SCAN+U (U = 1.7 eV on Mn)", "starting_structure": "a calculated one from the Open Quantum Materials Database"}, "values": {"magnetic_order": "antiferromagnetic", "kind_of_order_is_decided_in_this_method": true, "net_moment_μB_per_formula_unit": 0.0, "site_moments_μB": {"Mn": [4.19, -4.19], "O": [0.03, -0.03]}, "with_spin_orbit": {"sizes_of_spin_moments_μB": {"Mn": 4.19}}, "without_it_on_the_same_k_points": {"sizes_of_spin_moments_μB": {"Mn": 4.19}}, "list_of_orders": [{"order": "the ground state's order (spins opposed in 1/3 of the Mn–Mn pairs at 3.90 Å)", "energy_meV_per_magnetic_atom": -2.0}, {"order": "spins opposed in 2/3 of the Mn–Mn pairs at 3.90 Å", "energy_meV_per_magnetic_atom": -0.5}, {"order": "parallel spins", "energy_meV_per_magnetic_atom": 0}, {"order": "spins opposed in all of the Mn–Mn pairs at 3.90 Å", "energy_meV_per_magnetic_atom": 1.6}]}, "ground_state": {"method": "r²SCAN+U", "program": "dft", "energy_above_hull_meV_per_atom": 49}, "notes_on_the_results": {"notes": ["By their coarse meshes of k-points, the list's energies can be several meV off.", "Spins are opposed in 1/3 of the Mn–Mn pairs at 3.90 Å and in 2/3 at 5.52 Å. The spins form alternating (100) layers, 3.9 Å apart.", "This is the lowest state found from four collinear starts. The list's distances and energies, per Mn, are from rougher runs with fewer k-points, on the structure relaxed from parallel spins. With the full k-points, and relaxed only where that promised a gain, this state lies 1.9 meV per Mn below parallel spins. Relaxing this order promised next to no gain, so its structure is the one to which the parallel start relaxed."]}}